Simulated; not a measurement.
{"formula": "C12H6MnN2O4", "space_group": "C2/c", "property": "phonon spectrum", "method": {"name": "harmonic phonons by finite displacements in r²SCAN+rVV10", "program": "The DFT code for the forces and phonopy 4.13 for the interpolation, with our own scripts for the force constants and sums", "known_error": "In our tests of r²SCAN on magnetic insulators, mostly with a U, the highest optical frequency at Γ, without any longitudinal shift, was typically 1% from the measured one and at worst 35% (17 crystals), and the entropy, which lacks the spins' part, up to 22% too low (4)."}, "notes": ["The force constants are from frozen waves at 6 distinct wavevectors, on a superlattice that is at least 17 Å across.", "The LO–TO splitting is from Born charges and ε∞ found by perturbation theory with PBEsol+U, on the crystal as relaxed in PBEsol+U, with a U of 3.9 eV on Mn, so the longitudinal modes and the highest frequency are less sure than the rest.", "The sums over the modes are given whether or not the crystal survives to each temperature, and leave out anharmonicity, thermal expansion and the spins' part.", "An instability between the calculated wavevectors could be missed, as could a weak one to a uniform strain.", "The Debye temperature is that of a Debye spectrum with the same mean frequency, and can lie far from the usual one, which rests on the sound waves.", "The dispersion's lines are in the reciprocal axes of the conventional cell, and run from Γ up to the wave that doubles the primitive cell. A point with * is interpolated, which is least sure for the lowest branches, and can make a real mode imaginary. At ζ = 0 the longitudinal modes have their shift for that direction. Only the lowest and the highest modes are listed, and … stands for the rest.", "Wavevectors q are in the reciprocal axes of the conventional cell. After ≡ comes the shortest equivalent one.", "The remaining notes are on the crystal's structure and ground state.", "Without a U, the gap in r²SCAN+rVV10 of a compound with moments on an open d shell can be several times too narrow.", "r²SCAN+rVV10 can choose the wrong magnetic order, or give one to a crystal that really has none."], "caution": "Some of these results are doubtful; see the notes after them.", "values": {"has_imaginary_modes": null, "highest_frequency_cm-1": 3209, "optical_frequencies_at_gamma_cm-1": [31, 67, 67, 80, 90, 101, 105, 105, 106, 108, 119, 129, 142, 146, 150, 154, 157, 169, 172, 179, 198, 199, 202, 205, 207, 231, 236, 236, 255, 269, 273, 290, 296, 298, 300, 343, 345, 375, 377, 414, 414, 416, 418, 424, 430, 437, 437, 504, 505, 526, 532, 597, 602, 654, 655, 674, 676, 696, 697, 700, 701, 752, 754, 772, 777, 783, 785, 789, 792, 801, 805, 865, 867, 886, 888, 894, 897, 924, 925, 925, 925, 940, 940, 1014, 1015, 1016, 1019, 1019, 1021, 1024, 1024, 1089, 1090, 1110, 1113, 1129, 1129, 1166, 1167, 1178, 1179, 1294, 1297, 1301, 1304, 1317, 1317, 1319, 1319, 1326, 1326, 1389, 1396, 1402, 1403, 1421, 1421, 1435, 1436, 1501, 1503, 1503, 1504, 1568, 1571, 1576, 1583, 1597, 1604, 1610, 1623, 1624, 1631, 1632, 1657, 3177, 3177, 3178, 3178, 3188, 3189, 3190, 3190, 3196, 3196, 3209, 3209], "frequencies_at_zone_boundary_cm-1": {"q = (1/2, 1/2, 0)": [22, 47, 57, 59, 71, 82, 90, 92, 100, 110, 110, 115, 115, 124, 126, 130, 139, 140, 151, 153, 164, 170, 187, 189, 194, 201, 203, 211, 218, 230, 247, 252, 269, 270, 286, 289, 306, 315, 334, 339, 386, 390, 408, 408, 420, 425, 428, 428, 434, 436, 504, 505, 526, 529, 600, 605, 651, 655, 675, 676, 697, 699, 700, 706, 753, 753, 776, 776, 784, 784, 789, 790, 801, 803, 866, 870, 887, 887, 895, 896, 923, 924, 925, 925, 938, 939, 1015, 1015, 1018, 1018, 1020, 1021, 1023, 1023, 1091, 1091, 1109, 1109, 1130, 1131, 1167, 1168, 1178, 1179, 1294, 1295, 1303, 1304, 1317, 1318, 1319, 1320, 1326, 1326, 1395, 1396, 1397, 1411, 1421, 1423, 1434, 1435, 1501, 1502, 1505, 1506, 1568, 1571, 1576, 1583, 1596, 1605, 1612, 1623, 1624, 1631, 1634, 1655, 3177, 3177, 3178, 3178, 3188, 3188, 3190, 3190, 3196, 3196, 3209, 3209], "q = (0, 0, 1/2)": [28, 28, 38, 38, 60, 60, 80, 80, 99, 99, 116, 116, 120, 120, 130, 130, 142, 142, 154, 154, 176, 176, 186, 186, 201, 201, 215, 215, 226, 226, 252, 252, 267, 267, 287, 287, 312, 312, 345, 345, 377, 377, 414, 414, 418, 418, 426, 426, 437, 437, 505, 505, 529, 529, 600, 600, 654, 654, 675, 675, 696, 696, 701, 701, 754, 754, 775, 775, 784, 784, 793, 793, 803, 803, 866, 866, 887, 887, 895, 895, 924, 924, 925, 925, 940, 940, 1015, 1015, 1017, 1017, 1020, 1020, 1024, 1024, 1090, 1090, 1112, 1112, 1129, 1129, 1166, 1166, 1178, 1178, 1296, 1296, 1303, 1303, 1318, 1318, 1319, 1319, 1326, 1326, 1392, 1392, 1403, 1403, 1421, 1421, 1435, 1435, 1502, 1502, 1504, 1504, 1569, 1569, 1583, 1583, 1610, 1610, 1622, 1622, 1628, 1628, 1638, 1638, 3177, 3177, 3178, 3178, 3188, 3188, 3190, 3190, 3196, 3196, 3209, 3209], "q = (1, 0, 1/2)": [34, 34, 63, 63, 83, 83, 90, 90, 104, 104, 119, 119, 123, 123, 135, 135, 139, 139, 165, 165, 174, 174, 179, 179, 183, 183, 197, 197, 221, 221, 248, 248, 274, 274, 290, 290, 308, 308, 343, 343, 388, 388, 402, 402, 420, 420, 427, 427, 442, 442, 504, 504, 531, 531, 602, 602, 653, 653, 675, 675, 699, 699, 702, 702, 752, 752, 776, 776, 783, 783, 791, 791, 802, 802, 870, 870, 886, 886, 896, 896, 923, 923, 925, 925, 939, 939, 1015, 1015, 1017, 1017, 1020, 1020, 1025, 1025, 1090, 1090, 1110, 1110, 1128, 1128, 1169, 1169, 1177, 1177, 1295, 1295, 1304, 1304, 1318, 1318, 1321, 1321, 1326, 1326, 1395, 1395, 1403, 1403, 1420, 1420, 1433, 1433, 1501, 1501, 1506, 1506, 1574, 1574, 1576, 1576, 1608, 1608, 1624, 1624, 1628, 1628, 1639, 1639, 3177, 3177, 3178, 3178, 3188, 3188, 3190, 3190, 3196, 3196, 3209, 3209], "q = (1, 0, 0) ≡ (0, 1, 0)": [34, 35, 47, 59, 75, 97, 97, 97, 102, 108, 113, 117, 130, 135, 135, 139, 140, 144, 149, 153, 163, 169, 176, 184, 188, 188, 192, 205, 223, 228, 239, 253, 261, 272, 296, 296, 301, 313, 335, 352, 387, 387, 400, 405, 417, 422, 426, 430, 440, 442, 504, 505, 528, 534, 600, 604, 653, 654, 674, 676, 698, 700, 702, 702, 751, 754, 774, 777, 783, 785, 789, 791, 801, 806, 869, 872, 884, 889, 893, 898, 921, 924, 925, 925, 938, 940, 1015, 1015, 1016, 1018, 1019, 1021, 1024, 1025, 1090, 1090, 1110, 1112, 1128, 1129, 1169, 1169, 1177, 1178, 1293, 1298, 1302, 1305, 1318, 1318, 1319, 1321, 1326, 1326, 1396, 1396, 1400, 1409, 1419, 1421, 1433, 1435, 1501, 1502, 1506, 1506, 1571, 1572, 1574, 1576, 1599, 1603, 1618, 1623, 1624, 1632, 1633, 1655, 3177, 3177, 3177, 3179, 3188, 3188, 3190, 3190, 3196, 3196, 3209, 3209], "q = (1/2, 1/2, 1/2)": [38, 51, 52, 60, 70, 77, 87, 90, 97, 105, 112, 112, 120, 126, 133, 137, 138, 148, 153, 155, 161, 165, 179, 191, 192, 196, 202, 209, 228, 236, 242, 251, 258, 278, 292, 299, 300, 307, 336, 338, 388, 389, 407, 408, 420, 425, 427, 430, 433, 437, 504, 506, 527, 528, 602, 603, 652, 654, 675, 677, 697, 699, 703, 703, 752, 753, 774, 778, 783, 783, 787, 792, 801, 803, 869, 869, 886, 889, 895, 896, 923, 924, 924, 926, 938, 939, 1014, 1015, 1017, 1018, 1020, 1021, 1023, 1024, 1090, 1092, 1108, 1109, 1129, 1131, 1167, 1167, 1179, 1179, 1293, 1296, 1301, 1305, 1318, 1318, 1319, 1320, 1326, 1326, 1394, 1396, 1402, 1402, 1421, 1421, 1434, 1434, 1501, 1501, 1506, 1506, 1571, 1571, 1581, 1581, 1605, 1609, 1622, 1623, 1632, 1632, 1638, 1642, 3177, 3178, 3178, 3178, 3188, 3189, 3190, 3190, 3196, 3196, 3209, 3209]}, "dispersion_cm-1": {"(ζ, 0, 0)": {"ζ = 0": [0, 0, 0, 31, 67, 67, 81, 91, 101, 105, 105, 107, 108, 119, 129, 142, 146, "…", 3190, 3190, 3196, 3196, 3209, 3209], "ζ = 1/2*": [28, 52, 58, 63, 74, 76, 81, 95, 97, 104, 106, 113, 116, 119, 122, "…", 3189, 3190, 3190, 3196, 3196, 3209, 3209], "ζ = 1": [34, 35, 47, 59, 75, 97, 97, 97, 102, 108, 113, 117, 130, 135, 135, "…", 3191, 3196, 3196, 3209, 3209]}, "(0, ζ, 0)": {"ζ = 0": [0, 0, 0, 31, 67, 67, 81, 90, 101, 105, 105, 106, 108, 119, 129, 142, 146, "…", 3190, 3190, 3196, 3196, 3209, 3209], "ζ = 1/2*": [20, 35, 39, 66, 71, 80, 90, 93, 98, 105, 109, 113, 116, 127, 132, "…", 3190, 3196, 3196, 3209, 3209], "ζ = 1": [34, 35, 47, 59, 75, 97, 97, 97, 102, 108, 113, 117, 130, 135, 135, "…", 3191, 3196, 3196, 3209, 3209]}, "(0, 0, ζ)": {"ζ = 0": [0, 0, 0, 31, 67, 67, 81, 91, 101, 105, 105, 107, 108, 119, 129, 142, 146, 150, "…", 3190, 3190, 3196, 3196, 3209, 3209], "ζ = 1/4*": [16, 18, 33, 38, 57, 65, 79, 89, 95, 103, 106, 115, 119, 120, 125, "…", 3190, 3190, 3196, 3196, 3209, 3209], "ζ = 1/2": [28, 28, 38, 38, 60, 60, 80, 80, 99, 99, 116, 116, 120, 120, 130, 130, 142, 142, 154, 154, 176, 176, 186, 186, 201, 201, 215, 215, 226, 226, "…", 3178, 3178, 3188, 3188, 3190, 3190, 3196, 3196, 3209, 3209]}}, "density_of_states": {"bin_width_cm-1": 200, "percent_of_modes": [17, 11, 8, 12, 9, 12, 8, 9, 5, 0, 0, 0, 0, 0, 0, 7, 1]}, "mean_frequency_cm-1": 973, "mean_frequency_by_element_cm-1": {"Mn": 181, "C": 895, "O": 490, "N": 723, "H": 1669}, "debye_temperature_of_the_mean_frequency_K": 1867, "widest_gap_cm-1": 1520, "branch_groups": [{"branches": 38, "range_cm-1": [0, 322], "kinetic_energy_percent": {"C": 39, "O": 32, "Mn": 15}}, {"branches": 2, "range_cm-1": [333, 352], "kinetic_energy_percent": {"C": 60, "O": 26}}, {"branches": 2, "range_cm-1": [375, 390], "kinetic_energy_percent": {"O": 40, "C": 40}}, {"branches": 8, "range_cm-1": [400, 442], "kinetic_energy_percent": {"C": 45, "O": 27, "N": 17, "H": 11}}, {"branches": 2, "range_cm-1": [504, 506], "kinetic_energy_percent": {"C": 61, "N": 24}}, {"branches": 2, "range_cm-1": [526, 534], "kinetic_energy_percent": {"C": 53, "O": 24, "H": 16}}, {"branches": 2, "range_cm-1": [597, 605], "kinetic_energy_percent": {"C": 54, "O": 29}}, {"branches": 2, "range_cm-1": [651, 656], "kinetic_energy_percent": {"C": 74, "O": 17}}, {"branches": 2, "range_cm-1": [674, 677], "kinetic_energy_percent": {"C": 88}}, {"branches": 4, "range_cm-1": [696, 706], "kinetic_energy_percent": {"C": 61, "O": 24, "N": 11}}, {"branches": 2, "range_cm-1": [751, 754], "kinetic_energy_percent": {"C": 69, "N": 17}}, {"branches": 6, "range_cm-1": [772, 793], "kinetic_energy_percent": {"C": 60, "H": 22}}, {"branches": 2, "range_cm-1": [801, 806], "kinetic_energy_percent": {"C": 72, "O": 20}}, {"branches": 2, "range_cm-1": [865, 872], "kinetic_energy_percent": {"C": 52, "O": 41}}, {"branches": 4, "range_cm-1": [884, 898], "kinetic_energy_percent": {"H": 63, "C": 36}}, {"branches": 4, "range_cm-1": [921, 927], "kinetic_energy_percent": {"H": 49, "C": 40}}, {"branches": 2, "range_cm-1": [938, 940], "kinetic_energy_percent": {"C": 46, "H": 35, "O": 10}}, {"branches": 8, "range_cm-1": [1014, 1025], "kinetic_energy_percent": {"C": 42, "H": 39, "N": 19}}, {"branches": 2, "range_cm-1": [1089, 1092], "kinetic_energy_percent": {"H": 52, "C": 47}}, {"branches": 2, "range_cm-1": [1108, 1113], "kinetic_energy_percent": {"H": 63, "C": 30}}, {"branches": 2, "range_cm-1": [1128, 1131], "kinetic_energy_percent": {"H": 62, "C": 27}}, {"branches": 2, "range_cm-1": [1166, 1169], "kinetic_energy_percent": {"H": 47, "C": 42}}, {"branches": 2, "range_cm-1": [1177, 1180], "kinetic_energy_percent": {"C": 65, "H": 21, "O": 14}}, {"branches": 4, "range_cm-1": [1293, 1305], "kinetic_energy_percent": {"C": 41, "H": 40, "N": 17}}, {"branches": 6, "range_cm-1": [1317, 1327], "kinetic_energy_percent": {"C": 58, "H": 27, "N": 14}}, {"branches": 4, "range_cm-1": [1389, 1411], "kinetic_energy_percent": {"C": 60, "O": 30}}, {"branches": 4, "range_cm-1": [1419, 1438], "kinetic_energy_percent": {"C": 74, "H": 18}}, {"branches": 4, "range_cm-1": [1501, 1506], "kinetic_energy_percent": {"C": 57, "H": 36}}, {"branches": 4, "range_cm-1": [1567, 1587], "kinetic_energy_percent": {"C": 79, "N": 11}}, {"branches": 8, "range_cm-1": [1594, 1657], "kinetic_energy_percent": {"C": 81, "O": 11}}, {"branches": 4, "range_cm-1": [3177, 3179], "kinetic_energy_percent": {"H": 92}}, {"branches": 6, "range_cm-1": [3188, 3196], "kinetic_energy_percent": {"H": 91}}, {"branches": 2, "range_cm-1": [3209, 3209], "kinetic_energy_percent": {"H": 92}}], "zero_point_energy_meV_per_atom": 181.0, "vibrational_free_energy_meV_per_atom": {"50 K": 181, "100 K": 180, "200 K": 174, "298 K": 165, "600 K": 116, "1000 K": 11}, "vibrational_entropy_J_per_K_mol_atoms": {"50 K": 1.1, "100 K": 3.3, "200 K": 7.3, "298 K": 10.8, "600 K": 20.2, "1000 K": 29.8}, "isochoric_heat_capacity_J_per_K_mol_atoms": {"50 K": 2.0, "100 K": 4.3, "200 K": 7.5, "298 K": 10.3, "600 K": 16.7, "1000 K": 20.5}, "isochoric_specific_heat_at_298_K_J_per_g_K": 0.87, "mean_on_site_force_constant_N_per_m": {"Mn": 132, "C": 804, "O": 412, "N": 608, "H": 231}, "rms_displacement_along_one_axis_at_298_K_Å": null, "rms_displacement_along_one_axis_at_0_K_Å": null, "rms_displacement_by_axis_at_298_K_Å": null}, "structure": {"cell": {"a": 12.084, "b": 14.621, "c": 8.944, "beta": 132.87}, "sites": [["Mn", "4e", 0, 0.034, 0.25], ["C", "8f", 0.0604, 0.244, 0.249], ["C", "8f", 0.133, 0.3247, 0.2762], ["C", "8f", 0.1787, 0.0886, 0.7007], ["C", "8f", 0.2022, 0.1626, 0.209], ["C", "8f", 0.2274, 0.2587, 0.7782], ["C", "8f", 0.2405, 0.324, 0.2621], ["O", "8f", 0.1413, 0.0748, 0.7994], ["O", "8f", 0.1569, 0.0347, 0.5727], ["N", "8f", 0.0988, 0.163, 0.2233], ["H", "8f", 0.1104, 0.3882, 0.3131], ["H", "8f", 0.1462, 0.2621, 0.794], ["H", "8f", 0.2261, 0.0964, 0.1823]], "relaxed_in": "r²SCAN+rVV10", "starting_structure": "a measured one from the Crystallography Open Database"}, "ground_state": {"method": "r²SCAN+rVV10", "program": "dft", "energy_above_hull_meV_per_atom": 219, "magnetic_order": "antiferromagnetic"}, "notes_on_the_results": {"notes": ["The optical frequencies at Γ are without the shift of the longitudinal modes, which takes none above the highest.", "The zone's boundary is listed only where a wave doubles the cell. The softest mode there has 35% of its kinetic energy on C, 30% on O and 25% on Mn. H moves furthest.", "A mode at Γ or on the zone's boundary is too soft, beside the calculation's noise, to be sure of its frequency or that it's real, so the displacements are unsettled and may be far off, and the sums at 50 to 200 K are less sure than the rest.", "The forces are those of its calculated antiferromagnetic order at 0 K."]}, "run_times": {"this_property": ["r²SCAN+rVV10 single point, 341 runs (spin-polarised): from 31 s (50 atoms, 4×4×4 k-mesh) to 2.8 min (100 atoms, 32 k-points) on 16 vCPUs, summing to 7.1 h.", "PBEsol+U single point, 2 runs (50 atoms, spin-polarised): 13 s (16 k-points) and 41 s (60 k-points) on 16 vCPUs (AMD EPYC).", "PBEsol+U relaxation, 2 runs (50 atoms, 16 k-points, spin-polarised): 17 s (2 steps) and 47 s (11 steps) on 16 vCPUs (AMD EPYC).", "PBEsol+U single point with band energies, 2 runs (50 atoms, 60 k-points, spin-polarised): 34 s (bands at 26 k-points) and 97 s (bands at 61 k-points) on 16 vCPUs (AMD EPYC).", "PBEsol+U DFPT permittivity and Born charges with their ground state (50 atoms, 3×3×3 k-mesh, further k-points of its own for the field's response, spin-polarised): 99 s on 16 vCPUs (AMD EPYC).", "phonopy, phonon spectrum and thermal properties from given force constants (50 atoms): 35 s on 4 vCPUs (AMD EPYC).", "phonopy, phonon density of states from given force constants (50 atoms): 13 s on 4 vCPUs (AMD EPYC).", "phonopy, phonon dispersion from given force constants (50 atoms): 3 s on 4 vCPUs (AMD EPYC).", "Together these used 116 vCPU-hours."]}}